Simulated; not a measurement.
{"formula": "Pd4Cu3Al", "space_group": "I4/mmm", "property": "relaxed structure and formation energy", "method": {"name": "r²SCAN", "program": "dft", "known_error": "On alloys and other crystals with few anions or none in our tests, it missed measured formation enthalpies by 0.05 eV per atom and volumes by 1.5% on average. Its competing phases and elements may have used one too. Put on one zero, their energies agreed within 0.13 meV per atom in nine of ten, but about one magnetic run in fifty ended in another state."}, "notes": ["A learned potential took the relaxation's first steps, and DFT finished it. No distortion of lower symmetry was looked for, except any that an order of spins or orbitals brings, so the crystal may be unstable against one.", "The hull is built from a list of measured and predicted phases of these elements, in the same method. Most of those were relaxed by a learned potential and then loosely by DFT, which in a few left the potential's cell as it was.", "In our tests the cohesive energies of 22 transition metals missed by 0.4 eV per atom on average, and a compound carries its elements' errors in proportion.", "The states at the Fermi level are averaged over about 0.1 eV.", "A label such as Cu1 counts that element's sites, in the structure's order.", "The formation energy is relative to fcc Pd (ferromagnetic in r²SCAN, unlike the real metal; the moments lower that metal by about 10 meV per Pd atom), fcc Cu and fcc Al.", "Our list of phases has no other structure of this formula, so none was compared."], "structure": {"cell": {"a": 4.232, "c": 11.912}, "sites": [["Pd", "8g", 0, 0.5, 0.1237], ["Cu", "2a", 0, 0, 0], ["Cu", "4e", 0, 0, 0.2484], ["Al", "2b", 0, 0, 0.5]], "relaxed_in": "r²SCAN", "before_relaxation": {"source": "a calculated one from the Alexandria database", "space_group": "I4/mmm", "cell": {"a": 4.279, "c": 12.076}, "sites": [["Pd", "8g", 0, 0.5, 0.1233], ["Cu", "2a", 0, 0, 0], ["Cu", "4e", 0, 0, 0.2484], ["Al", "2b", 0, 0, 0.5]]}}, "values": {"formation_energy_eV_per_atom": -0.424, "energy_above_hull_meV_per_atom": 0, "cohesive_energy_eV_per_atom": 4.38, "band_gap_eV": 0.0, "states_at_fermi_level_per_eV_per_atom": 0.24, "unenhanced_sommerfeld_coefficient_mJ_per_K2_per_mol_of_atoms": 0.56, "density_g_per_cm3": 10.01, "volume_Å3_per_atom": 13.33, "magnetic_order": "none", "dimensions_of_bonding": 3, "is_polar": false, "nearest_neighbours_Å": {"Pd–Al": 2.58, "Pd–Cu": 2.58}, "neighbours": {"Pd": "6 Cu (2 at 2.58, 2 at 2.59 and 2 at 2.61 Å), 2 Al at 2.58 Å and 6 Pd (1 at 2.95, 4 at 2.99 and 1 at 3.01 Å)", "Cu1": "8 Pd at 2.58 Å, 2 Cu at 2.96 Å and 4 Al at 2.99 Å", "Cu2": "8 Pd (4 at 2.59 and 4 at 2.61 Å), 5 Cu (1 at 2.96 and 4 at 2.99 Å) and 1 Al at 3.00 Å", "Al": "8 Pd at 2.58 Å and 6 Cu (4 at 2.99 and 2 at 3.00 Å)"}, "lowest_mixture_of_other_formulas": [{"formula": "Pd6Cu5Al", "space_group": "Cmmm", "share_of_atoms": 0.75, "formation_energy_eV_per_atom": -0.337, "structure_is_from": "OQMD"}, {"formula": "Pd2CuAl", "space_group": "I4/mmm", "share_of_atoms": 0.25, "formation_energy_eV_per_atom": -0.64, "structure_is_from": "OQMD"}], "energy_above_that_mixture_meV_per_atom": -12}, "notes_on_the_results": {"notes": ["The relaxed crystal is itself among the listed phases, one from Alexandria.", "No lower state came from starting with parallel spins.", "Its electrons could fill whole bands, but these overlap the next by at least 1.39 eV."]}, "run_times": {"relaxation_and_ground_state": ["The learned potential PET-MAD, first guess at the structure, which DFT may not use (8 atoms): 14 s on 4 vCPUs (AMD EPYC).", "r²SCAN single point, 5 runs (8 atoms): from 7 s (288 k-points, light settings) to 14 s (864 k-points) on 4 vCPUs (AMD EPYC), summing to 54 s.", "r²SCAN relaxation (8 atoms, 400 k-points, 6 steps): 20 s on 4 vCPUs (AMD EPYC).", "r²SCAN single point with band energies (8 atoms, 400 k-points, bands at 184 k-points): 19 s on 4 vCPUs (AMD EPYC).", "Together these used 7.1 vCPU-minutes."]}}